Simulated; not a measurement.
{"formula": "NbFe4Al", "space_group": "F-43m", "property": "optical response and colour of a metal", "method": {"name": "r²SCAN", "program": "dft", "known_error": "In our tests on 21 metals, its reflectance near 633 nm missed the measured one by 4 percentage points in the median, but by 19 to 28 in copper, TiN and AuAl₂, and in an earlier test by 38 in VN."}, "notes": ["The spectrum is that of independent particles, without local fields or spin–orbit coupling. The free electrons' damping isn't calculated, but taken as 0.1 eV. The transitions between bands are smeared by 0.1 eV, and their lifetimes, which would smooth peaks and dips, are left out.", "A reflectance is a flat surface's at normal incidence, and the colour is that of its mirror reflection in daylight. They and ε are means over polarisations. The film is free-standing and has that mean ε, and the sunlight is AM1.5G. The sphere is far smaller than the wavelength, and a value for a range is a mean over photon energy. The dip is the lowest clear local minimum from 390 to 750 nm, and its place is only rough.", "These are the figures of the magnetic order that is given, and can change much with that order. The plasma energy and colour can be far off if the moments are false.", "The lowest plasmon is taken as the first energy at which ε₁ rises through zero with an ε₂ under 2, or under 5 if that zero is sharp. The strongest peak of energy loss can lie far higher. Over 8 eV ε₁ often grazes zero, so the plasmon can be many eV wide, and another zero could have counted. Its energy hasn't been tested against measurement.", "The remaining notes are on the crystal's structure and ground state.", "r²SCAN puts the magnetic metals Cr, Fe and Co too low in energy beside many of their compounds, so one that has been made can seem unstable, most of all where that element is among its competing phases.", "r²SCAN can give a metal moments that are too large, or that the real one lacks, and can choose the wrong order."], "structure": {"cell": {"a": 6.792}, "sites": [["Nb", "4a", 0, 0, 0], ["Fe", "16e", 0.6244, 0.6244, 0.6244], ["Al", "4c", 0.25, 0.25, 0.25]], "relaxed_in": "r²SCAN", "starting_structure": "a calculated one from the Alexandria database"}, "values": {"unscreened_plasma_energy_of_free_electrons_eV": 3.19, "lowest_plasmon_eV": 19.11, "interband_onset_eV": null, "reflectance_percent": {"450 nm": 55, "550 nm": 58, "633 nm": 54, "650 nm": 56}, "permittivity_at_633_nm": {"ε1": 1.5, "ε2": 22}, "dip_in_reflectance": {"wavelength_nm": 400, "reflectance_percent": 52}, "interband_ε2": {"0.5 eV": 64, "0.75 eV": 60, "1 eV": 40, "1.25 eV": 40, "1.5 eV": 34, "2 eV": 22, "3 eV": 17, "5 eV": 9.4}, "colour_CIELAB": {"L*": 80, "a*": -2, "b*": 1, "C*": 3}, "sunlight_absorbed_by_an_opaque_piece_percent": 40, "daylight_through_a_10_nm_film_percent": 18, "absorption_of_a_small_sphere_in_water_um2_per_um3": {"400 to 700 nm": 12, "700 to 1350 nm": 3.8}, "mean_interband_ε2_from_800_to_2500_nm": 46}, "ground_state": {"method": "r²SCAN", "program": "dft", "energy_above_hull_meV_per_atom": 35, "magnetic_order": "ferrimagnetic"}, "notes_on_the_results": {"notes": ["The mean ε₁ first rises through zero at 0.55 eV, but with an ε₂ of 66 that is too damped to count as a plasmon. The lowest zero that is sharp, or has little loss, is the plasmon at 19.11 eV.", "Up to 8 eV, the mean ε₂ of the transitions between bands has a local peak of 5.7 at 7.4 eV. It is already over 1 at 0.3 eV, the lowest energy that is looked at, so no onset is given. A clear window, in which it stays under 1 just above the plasmon, is looked for only where the plasmon lies under 5 eV.", "The absorption of a small sphere of it in water has no strong, clear peak between 0.5 and 5 eV, but rises to 56 μm² per μm³ by 5 eV. The sphere's plasmon needs ε₁ near −3.5 and a small ε₂."]}, "run_times": {"this_property": ["r²SCAN single point with independent-particle optics (6 atoms, 10×10×10 k-mesh, 97 bands, k·p interpolation between the k-points, spin-polarised): 65 s on 4 vCPUs (AMD EPYC)."]}}